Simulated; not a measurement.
{"formula": "NaCoTiSe3", "space_group": "P2_1/m", "property": "magnetic ground state among collinear orders", "method": {"name": "r²SCAN", "program": "dft", "known_error": "On insulators without a U in our tests, it told rightly whether a magnet has a net moment or is an antiferromagnet in 124 of 135, missed measured ordered moments by 0.4 μB on average, and gave an order to 9 of 22 that really have none. Its competing phases and elements may have used any of our builds. Put on one zero, their energies agreed within 0.13 meV per atom in nine of ten, but about one magnetic run in fifty ended in another state."}, "notes": ["The moments are spins alone, and a site's is that within a sphere whose radius is about 0.4 of its atom's shortest bond.", "r²SCAN's large moments can open a gap in a chalcogenide or pnictide of Fe, Co or Ni that is really a metal, as FeSe is, though a real gap may also be over twice as wide.", "r²SCAN puts the magnetic metals Cr, Fe and Co too low in energy beside many of their compounds, so this crystal's energy above the hull may be too high."], "caution": "Some of these results are doubtful; see the notes after them.", "values": {"magnetic_order": "antiferromagnetic", "kind_of_order_is_decided_in_this_method": true, "net_moment_μB_per_formula_unit": 0.0, "site_moments_μB": {"Co": [1.8, -1.8]}, "list_of_orders": [{"order": "parallel spins", "energy_meV_per_magnetic_atom": 0}, {"order": "spins opposed in none of the Co–Co pairs at 2.52 Å, all at 7.61 Å and all at 8.25 Å", "energy_meV_per_magnetic_atom": 0.6}, {"order": "spins opposed in none of the Co–Co pairs at 2.52 Å, none at 7.61 Å and all at 8.25 Å", "energy_meV_per_magnetic_atom": 2.7}, {"order": "spins opposed in none of the Co–Co pairs at 2.52 Å, all at 7.61 Å and none at 8.25 Å", "energy_meV_per_magnetic_atom": 3.6}, {"order": "the ground state's order (spins opposed in half of the Co–Co pairs at 2.52 Å, half at 7.61 Å and half at 8.25 Å)", "energy_meV_per_magnetic_atom": 4.8}, {"order": "spins opposed in all of the Co–Co pairs at 2.52 Å, all at 7.61 Å and all at 8.25 Å", "energy_meV_per_magnetic_atom": 14.5}]}, "structure": {"cell": {"a": 7.774, "b": 3.663, "c": 9.35, "beta": 109.39}, "sites": [["Na", "2e", 0.2439, 0.25, 0.2667], ["Co", "2e", 0.0791, 0.25, 0.6023], ["Ti", "2e", 0.694, 0.25, 0.1716], ["Se", "2e", 0.0882, 0.25, 0.8569], ["Se", "2e", 0.5567, 0.25, 0.8676], ["Se", "2e", 0.7476, 0.25, 0.4535]], "relaxed_in": "r²SCAN", "starting_structure": "a calculated one from the Alexandria database"}, "ground_state": {"method": "r²SCAN", "program": "dft", "energy_above_hull_meV_per_atom": 1}, "notes_on_the_results": {"notes": ["By their coarse meshes of k-points, the list's energies can be several meV off.", "Spins are opposed in half of the Co–Co pairs at 2.64 Å and in all at 3.66 Å. The spins form alternating (012) layers, 2.8 Å apart.", "This is the lowest state found from ten collinear starts. The list's distances and energies, per Co, are from rougher runs with fewer k-points, on the structure relaxed from parallel spins. With the two compared states relaxed and with the full k-points, this state lies 24 meV per Co below parallel spins. The list leaves out further states, from +14.7 up. In the list, the states at 0, +0.6, +2.7 and +3.6 are metals.", "In its magnetic order, a distortion shifts atoms by up to 0.01 Å, which is averaged out in the structure that is given."]}}